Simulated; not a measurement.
{"formula": "LaCu13", "space_group": "Fm-3c", "property": "surface energy and work function", "of": {"face": "(1 1 0)", "termination": "half a plane of LaCu, with Cu at 0.52 Å beneath it as cut"}, "method": {"name": "r²SCAN on a slab", "program": "dft", "known_error": "In our r²SCAN tests, work functions were 0.2 eV too low on average and up to 0.7 (37 faces of 16 crystals), and five elements' mean surface energies within 21% of measurement; compounds' are untested."}, "notes": ["The surface stress is rough: in our test on one face of a metal, it went from 0.8 to 1.9 N/m with the mesh and the thickness.", "The cut leaves half of one plane on each side, and a face that ends in a whole plane can have very different values.", "The cut breaks 42.9 Cu–Cu (2.45 to 2.67 Å) and 25.8 La–Cu (3.35 Å) bonds per nm², for the two new faces together.", "The slab is bare and stoichiometric. A learned potential (PET-OMat) chose its cut and starting positions, from which r²SCAN relaxed it. A reconstruction may have been missed, and no other thickness was tried."], "values": {"surface_energy_J_per_m2": 1.59, "work_function_eV": 3.68, "tensile_surface_stress_averaged_over_directions_N_per_m": 1.1, "outer_atoms_move_out_from_slab_middle_A": {"La": -0.41, "Cu": 0.0}}, "structure": {"cell": {"a": 11.477}, "sites": [["La", "8a", 0.25, 0.25, 0.25], ["Cu", "8b", 0, 0, 0], ["Cu", "96i", 0, 0.1162, 0.1797]], "relaxed_in": "r²SCAN", "starting_structure": "a calculated one from the Materials Project", "slab": {"atoms": 84, "thickness_A": 12.2, "surface_cell": {"a": 8.12, "b": 11.48, "gamma": 90.0}}}, "ground_state": {"method": "r²SCAN", "program": "dft", "energy_above_hull_meV_per_atom": 0, "magnetic_order": "none"}, "notes_on_the_results": {"notes": ["Another cut of this face gives 1.58 J/m², as the mean of its two sides."]}, "run_times": {"this_property": ["The learned potential PET-OMat, first guess at the structure, which DFT may not use (28 atoms): 8 s on 4 vCPUs (Intel Xeon).", "The learned potential PET-OMat, screening and relaxations of candidate slabs, 3 runs (at most 112 atoms): from 84 s (1 face) to 3.2 min (6 faces) on 16 vCPUs, summing to 7.4 min.", "r²SCAN relaxation in a fixed cell, 7 runs (cell with vacuum): from 27 s (56 atoms, 25 k-points, 4 steps) to 8.8 min (112 atoms, 15 k-points, 5 steps) on 16 vCPUs, summing to 22 min.", "r²SCAN single point, 11 runs: from 44 s (56 atoms, 49 k-points, cell with vacuum) to 6.7 min (56 atoms, 280 k-points) on 16 vCPUs, summing to 29 min.", "Together these used 16 vCPU-hours.", "These runs were for 7 cuts of its faces together."]}}